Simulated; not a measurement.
{"formula": "Ag(O2)F2", "space_group": "C2/m", "property": "refractive index and optical absorption", "method": {"name": "r²SCAN+rVV10 by independent particles, moved to HSE06's gap, without excitons, local fields, phonons or spin–orbit coupling", "program": "dft", "known_error": "We have no test on magnets, and in our tests on 54 other crystals with direct gaps over 1.2 eV, it missed the refractive index measured below the gap by 3% on average."}, "notes": ["Local fields, which are strong in an O–O pair, would lower the index most along its bond, and can halve the birefringence.", "The onsets share the error of HSE06's gap. We have no test on such magnets, and in our tests on 44 magnetic insulators of 3d metals HSE06 missed the measured gap by 0.7 eV on average.", "The remaining notes are on the crystal's structure and ground state.", "Without a U, the gap in r²SCAN+rVV10 of a compound with moments on an open d shell can be several times too narrow.", "r²SCAN+rVV10 can choose the wrong magnetic order, or give one to a crystal that really has none."], "caution": "Some of these results are doubtful; see the notes after them.", "values": {"refractive_index_at_long_wavelengths": 1.72, "electronic_permittivity": 2.95, "refractive_index_at_589_nm": 1.83, "refractive_index_at_589_nm_by_polarisation": {"at 37° from c": 1.49, "at 36° from a": 1.81, "along b": 2.14}, "birefringence_at_long_wavelengths": 0.454, "birefringence_at_589_nm": 0.653, "abbe_number": null, "onset_of_direct_absorption_at_1_per_μm_eV": 2.58, "onset_above_band_gap_eV": 0.23, "onset_of_direct_absorption_at_10_per_μm_eV": 2.97, "direct_absorption_at_589_nm_per_μm": 0, "efficiency_of_an_ideal_solar_cell_0.5_μm_thick_by_direct_absorption_percent": 11.0}, "structure": {"cell": {"a": 6.828, "b": 3.283, "c": 6.555, "beta": 88.46}, "sites": [["Ag", "2a", 0, 0, 0], ["O", "4i", 0.0723, 0, 0.5507], ["F", "4i", 0.3624, 0, 0.8627]], "relaxed_in": "r²SCAN+rVV10", "starting_structure": "a calculated one from the Alexandria database"}, "ground_state": {"method": "r²SCAN+rVV10", "program": "dft", "energy_above_hull_meV_per_atom": 58, "magnetic_order": "antiferromagnetic"}, "notes_on_the_results": {"notes": ["Every transition is moved up by 1.76 eV, which makes the least direct gap 2.37 eV, as in HSE06. That is also its band gap, to within 0.02 eV.", "The transition across r²SCAN+rVV10's least direct gap is forbidden or nearly so: its Kane energy 2|p|²/m is under 0.01 eV. No transition at that point up to 3.0 eV higher has a mean Kane energy of 1 eV.", "Some polarisation reaches 1 per μm at 2.39 eV, and at 2.71 eV all of them do, a spread of 0.32 eV. The first polarisation lies at 35° from c and the last at 38° from a, 62° apart. In between, the strongest absorption falls back to 1.1 per μm, at 2.55 eV.", "Up to 9 eV, the mean ε₂, smoothed by 0.1 eV, has peaks of 3.7 at 3.1 eV, 4.8 at 5.4 eV and 2.2 at 6.4 eV.", "The mean index rises by 0.1790 from 656 to 486 nm, for an Abbe number of 4.7, which doesn't count, since the crystal absorbs at or near those wavelengths.", "Sunlight (AM1.5G) offers 8.2 mA/cm² above the band gap of 2.35 eV, of which a film 500 nm thick on a mirror, with no reflection at its front, absorbs 5.9. With only the radiative loss of a perfect absorber with that gap, a film's efficiency would be 11.0%. That is as uncertain as the absorption near the edge.", "The shift exceeds the gap that it corrects, so the strength of the absorption near the edge is uncertain. Where that absorption is strong, the index is uncertain too, even at long wavelengths. In a magnet one shift for all transitions is crude, and those within an ion's own shell, which colour many such crystals, are missing. Its magnetic order, with its orbitals, has less symmetry than the given structure, and so adds to any difference between polarisations. Domains, or warmth, would average that part out. Local fields would lower the index and the absorption most for light polarised perpendicular to its chains.", "The remaining notes are on the crystal's structure and ground state.", "In its magnetic order, a distortion strains the crystal by up to 0.5% and shifts atoms by up to 0.02 Å, which is averaged out in the structure that is given."]}, "run_times": {"this_property": ["HSE06 single point with band energies (10 atoms, 64 k-points, bands at 2 k-points, spin-polarised): 17 s on 16 vCPUs (AMD EPYC).", "r²SCAN+rVV10 single point with independent-particle optics (10 atoms, 270 k-points, 77 bands, k·p interpolation between the k-points, spin-polarised): 48 s on 16 vCPUs (AMD EPYC).", "r²SCAN+rVV10 single point with independent-particle optics (10 atoms, 270 k-points, 1 k-point for the optics, 14 empty bands, spin-polarised): 27 s on 16 vCPUs (AMD EPYC).", "Together these used 25 vCPU-minutes."]}}